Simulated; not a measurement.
{"formula": "CaCo(CO3)2", "space_group": "R-3", "property": "Raman spectrum", "method": {"name": "harmonic modes at Γ, from force constants by displacements in r²SCAN+U, and Raman tensors by perturbation theory in PBEsol, with Placzek's formula for a powder's areas at 532 nm and 300 K, off resonance", "program": "The DFT code, with our own scripts for the modes, their symmetries and their areas", "known_error": "In our tests on 11 magnets with a gap, ten of them with a U, half of 62 measured Raman lines were met within 1.2%, and nine in ten within 3.8%."}, "notes": ["Strongest means of largest area. Widths aren't calculated, and a narrow line may stand taller.", "At third order the DFT code takes a magnet only in a GGA without a U, whose gap is usually far too narrow, and the response may then be several times too large. So the lines' areas, the permittivity and any longitudinal frequency are unsettled, and nothing that rests on them counts as a value.", "Only a few kinds of bond are examined in naming a mode's motion, so it may also stretch others.", "The magnetic order has less symmetry than the atoms, and the modes are averaged over its domains, so any splitting that it causes is left out.", "Scattering by magnons is left out.", "The remaining notes are on the crystal's structure and ground state.", "In our tests on oxides, the gap in r²SCAN with a U missed measured ones by 0.5 eV on average, and was about as often too wide as too narrow.", "r²SCAN+U can choose the wrong magnetic order, or give one to a crystal that really has none."], "caution": "Some of these results are doubtful; see the notes after them.", "values": {"lines_allowed_by_symmetry": 8, "strongest_line_cm-1": null, "strongest_line_percent_of_area": null, "strongest_line_efficiency_1e-9_per_cm_per_sr": null, "total_efficiency_1e-9_per_cm_per_sr": null, "lines": [{"frequency_cm-1": 179, "symmetry": "Eg", "area_percent_of_strongest": null, "kinetic_energy_and_motion": "O 85%, C 15%; shifts CO₃ groups"}, {"frequency_cm-1": 231, "symmetry": "Ag", "area_percent_of_strongest": null, "kinetic_energy_and_motion": "O 91%"}, {"frequency_cm-1": 298, "symmetry": "Eg", "area_percent_of_strongest": null, "kinetic_energy_and_motion": "O 97%; turns CO₃ groups"}, {"frequency_cm-1": 367, "symmetry": "Ag", "area_percent_of_strongest": null, "kinetic_energy_and_motion": "O 84%, C 16%"}, {"frequency_cm-1": 718, "symmetry": "Eg", "area_percent_of_strongest": null, "kinetic_energy_and_motion": "O 93%; bends CO₃ groups"}, {"frequency_cm-1": 862, "symmetry": "Ag", "area_percent_of_strongest": null, "kinetic_energy_and_motion": "C 75%, O 25%; bends CO₃ groups"}, {"frequency_cm-1": 1096, "symmetry": "Ag", "area_percent_of_strongest": null, "kinetic_energy_and_motion": "O 100%; stretches C–O symmetrically"}, {"frequency_cm-1": 1422, "symmetry": "Eg", "area_percent_of_strongest": null, "kinetic_energy_and_motion": "C 75%, O 25%; stretches C–O antisymmetrically"}], "optical_modes_by_where_symmetry_allows_them": {"Raman": "4Ag + 4Eg", "infrared": "5Au + 5Eu"}, "mean_electronic_permittivity_in_PBEsol": null}, "structure": {"cell": {"a": 4.83, "c": 15.932}, "sites": [["Ca", "3a", 0, 0, 0], ["Co", "3b", 0, 0, 0.5], ["C", "6c", 0, 0, 0.2423], ["O", "18f", 0.0244, 0.2775, 0.2434]], "relaxed_in": "r²SCAN+U (U = 2.3 eV on Co)", "starting_structure": "a calculated one from the Alexandria database"}, "ground_state": {"method": "r²SCAN+U", "program": "dft", "energy_above_hull_meV_per_atom": 3, "magnetic_order": "antiferromagnetic"}, "notes_on_the_results": {"notes": ["Those differ slightly, which adds to the error of any difference between the runs, and can by itself fail a check.", "By the unsettled areas, the line of largest area, at 1096 cm⁻¹ and of symmetry Ag, has an efficiency of 222 × 10⁻⁹ per cm and steradian, and 29% of the area of all the lines. Together, they have 770 × 10⁻⁹ per cm and steradian.", "The line at 298 cm⁻¹ is 70% as strong as the strongest, so the calculation's error could make them change places.", "In the vibration at 1096 cm⁻¹, with the largest move of an atom taken as 0.1 Å, the first-order changes of length include +0.10 Å for C–O (1.29 Å long), −0.06 Å for Co–O (2.11 Å long) and −0.04 Å for Ca–O (2.36 Å long).", "With a least direct gap of only 0.40 eV in PBEsol, the Raman strengths are rough, and in our test a gap of 1.2 eV gave ZnO the wrong strongest line. They grow fast as a gap narrows, so any error in the gap shows in them, and a laser of 2.33 eV that is near the real gap, or above it, gives other strengths, by resonance.", "A separate calculation of its harmonic spectrum, by frozen waves, found no imaginary mode at its own wavevectors."]}, "run_times": {"this_property": ["r²SCAN+U finite-difference Γ-point phonons with their ground state (20 atoms, 40 k-points, spin-polarised): 32 min on 16 vCPUs (AMD EPYC).", "PBEsol single point (20 atoms, 40 k-points, spin-polarised): 18 s on 4 vCPUs (Intel Xeon).", "PBEsol DFPT Raman tensors and χ⁽²⁾ with their ground state (20 atoms, 60 k-points, 96-point k-mesh for the field's response in a reduced basis, spin-polarised): 94 min on 16 vCPUs (Intel Xeon).", "PBEsol single point (20 atoms, 40 k-points, spin-polarised): 14 s on 4 vCPUs (AMD EPYC).", "PBEsol single point (20 atoms, 192 k-points, spin-polarised): 26 s on 16 vCPUs (Intel Xeon).", "PBEsol single point with band energies, 2 runs (20 atoms, 192 k-points, spin-polarised): 33 s (bands at 45 k-points) and 74 s (bands at 346 k-points) on 16 vCPUs (Intel Xeon).", "Together these used 34 vCPU-hours."]}}